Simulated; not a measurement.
{"formula": "RbK4Pu3O12", "space_group": "I4/m", "property": "magnetic ground state among collinear orders", "method": {"name": "r²SCAN+U (U = 1 eV on Pu)", "program": "dft", "known_error": "Our tests don't give its error for the magnetic order of a compound of Np or Pu, and it can choose the wrong order, or give one to a crystal that really has none."}, "notes": ["The moments are spins alone, and a site's is that within a sphere whose radius is about 0.4 of its atom's shortest bond.", "A label such as Pu2 counts that element's sites, in the structure's order.", "The values with spin–orbit coupling rest on a further run, with no atom moved and the spins started along c. All the others leave it out. A small change in an actinide's spin doesn't show that the coupling matters little.", "The moments on plutonium are the spins alone, without the orbital moment, which opposes the spin and is usually as large or larger. The real moments on plutonium, and their order, may be quite different, or they may vanish.", "With spin–orbit coupling a gap in r²SCAN+U is usually too narrow, so it needn't be nearer the real one than the gap without.", "With a U, an order of the f orbitals can distort a crystal far more than it really does."], "caution": "Some of these results are doubtful; see the notes after them.", "values": {"magnetic_order": "ferromagnetic", "kind_of_order_is_decided_in_this_method": true, "net_moment_μB_per_formula_unit": 5.0, "magnetisation_T": 0.18, "site_moments_μB": {"Pu2": 1.74, "Pu1": 1.17, "O4": -0.1, "O1": -0.07, "O3": -0.1, "O2": -0.06}, "with_spin_orbit": {"sizes_of_spin_moments_μB": {"Pu": {"from": 1.11, "to": 1.58}}, "net_spin_moment_μB_per_formula_unit": 4.68}, "without_it_on_the_same_k_points": {"sizes_of_spin_moments_μB": {"Pu": {"from": 1.17, "to": 1.74}}, "net_spin_moment_μB_per_formula_unit": 5.0}, "list_of_orders": [{"order": "parallel spins", "energy_meV_per_magnetic_atom": 0}, {"order": "spins opposed in none of the Pu1–Pu2 pairs at 4.33 Å, half of the Pu2–Pu2 pairs at 4.41 Å and none at 6.12 Å", "energy_meV_per_magnetic_atom": 1.9}, {"order": "spins opposed in none of the Pu1–Pu2 pairs at 4.33 Å, all of the Pu2–Pu2 pairs at 4.41 Å and none at 6.12 Å", "energy_meV_per_magnetic_atom": 3.8}, {"order": "spins opposed in all of the Pu1–Pu2 pairs at 4.33 Å, all of the Pu2–Pu2 pairs at 4.41 Å and none at 6.12 Å", "energy_meV_per_magnetic_atom": 12.5}]}, "structure": {"cell": {"a": 8.65, "c": 8.814}, "sites": [["Rb", "2a", 0, 0, 0], ["K", "8f", 0.25, 0.25, 0.25], ["Pu", "2b", 0, 0, 0.5], ["Pu", "4c", 0, 0.5, 0], ["O", "4d", 0, 0.5, 0.25], ["O", "4e", 0, 0, 0.2918], ["O", "8h", 0.0445, 0.2953, 0], ["O", "8h", 0.2592, 0.5432, 0]], "relaxed_in": "r²SCAN+U (U = 1 eV on Pu)", "starting_structure": "a calculated one from the Alexandria database"}, "ground_state": {"method": "r²SCAN+U", "program": "dft", "energy_above_hull_meV_per_atom": 20}, "notes_on_the_results": {"notes": ["By their coarse meshes of k-points, the list's energies can be several meV off.", "The crystal's relaxation began in space group Im-3m with 20 atoms in the primitive cell, and didn't keep that symmetry.", "The pairs that O bridges at over 140° are Pu–O–Pu at 4.33 Å (160°) and 4.41 Å (180°).", "This is the lowest state found from 11 collinear starts. The list's distances and energies, per Pu, are from rougher runs with fewer k-points, on the structure relaxed from parallel spins. With the full k-points, and relaxed only where that promised a gain, the best other state of short period (spins opposed in none of the Pu1–Pu2 pairs at 4.33 Å, all of Pu2–Pu2 at 4.41 Å and none at 6.12 Å) lies 3.9 meV per Pu higher. An order that turns over less often, as with two layers up and two down, or unevenly, as with one spin in four, lies closer to parallel spins, at +1.9 meV per Pu with the full k-points, but isn't counted as the best other state. The list leaves out further states, from +4.2 up.", "The electrons with a U may settle in several states, and this is the lowest that a search found in this cell. The orbitals with a U have less symmetry than the starting structure, and the atoms were free to follow. A run that starts from free atoms' orbitals, with high parallel spins, ends instead in a metal. That lies 10 meV per atom above the lowest state that a search of the orbitals finds, with both on a starting guess that a learned potential had relaxed and DFT hadn't."]}}